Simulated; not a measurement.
{"formula": "Ag3Sc3SnSe8", "space_group": "R-3m", "property": "plasma frequency and Fermi velocity", "method": {"name": "r²SCAN", "program": "The DFT code and BoltzTraP2 26.3.1", "known_error": "In our tests on 28 metals, its plasma frequencies missed the measured ones by 13% in the median and were mostly too high, most of all in the magnets Fe and FeSn, at 1.7 and 2.6 times the measured."}, "notes": ["BoltzTraP2 interpolated the bands from 489 irreducible k-points. The sums over the Fermi surface are at 300 K, without spin–orbit coupling. The plasma frequency is Drude's, unscreened. All electrons are taken to have one mean free path λ, which isn't calculated. Correlations that make electrons heavier are left out.", "The remaining notes are on the crystal's structure and ground state.", "r²SCAN puts Cu's and Ag's filled d levels too high, so such a compound's gap is typically 0.6 to 1.1 eV too narrow, and can close."], "caution": "Some of these results are doubtful; see the notes after them.", "values": {"plasma_frequency_eV": 0.33, "rms_fermi_velocity_1e5_m_per_s": 2.21, "resistivity_times_mean_free_path_1e-16_ohm_m2": null, "lowest_plasma_frequency_eV": 0.19, "highest_plasma_frequency_eV": 0.38, "resistivity_times_mean_free_path_along_best_axis_1e-16_ohm_m2": 843, "resistivity_times_mean_free_path_along_worst_axis_1e-16_ohm_m2": null}, "structure": {"cell": {"a": 7.81, "c": 19.923}, "sites": [["Ag", "9d", 0.5, 0, 0.5], ["Sc", "9e", 0.5, 0, 0], ["Sn", "3a", 0, 0, 0], ["Se", "6c", 0, 0, 0.2582], ["Se", "18h", 0.1678, 0.8322, 0.589]], "relaxed_in": "r²SCAN", "starting_structure": "a calculated one from the Alexandria database"}, "ground_state": {"method": "r²SCAN", "program": "dft", "energy_above_hull_meV_per_atom": 41, "magnetic_order": "none"}, "notes_on_the_results": {"notes": ["The plasma frequency is 0.38 eV in the ab plane and 0.19 along c, with a root mean square of 0.33. On their own k-mesh, these sums have 0.020 states per eV and atom at the Fermi level.", "The resistivity times λ is 843 × 10⁻¹⁶ Ω m² in the ab plane and 2600 along c, with a harmonic mean of 1100. A product of over 999 isn't given as a value, since it is only rough, and the k-mesh's noise can make it far too low.", "A plasma frequency under 0.2 eV may be mostly the k-mesh's noise.", "In this method it has few carriers, whose number rests on a slight overlap of the bands, so these figures are only rough."]}, "run_times": {"this_property": ["r²SCAN single point with band energies, 7 runs (15 atoms, 5×5×5 k-mesh): from 11 s (bands at 32 k-points) to 63 s (bands at 189 k-points) on 16 vCPUs, summing to 3.8 min.", "BoltzTraP2, band interpolation and Boltzmann transport, 4 runs (15 atoms, 4 bands): from 3 s (32 irreducible k-points) to 5 s (489 irreducible k-points) on 4 vCPUs (AMD EPYC), summing to 14 s.", "Together these used 62 vCPU-minutes."]}}